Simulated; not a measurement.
{"formula": "ZnS2", "space_group": "Pa-3", "property": "relaxed structure and ground state", "method": {"name": "rev-vdW-DF2", "program": "VASP 6.6.1", "in_general": "The crystal is relaxed with density functional theory in VASP, a plane-wave PAW code, using rev-vdW-DF2, a nonlocal van der Waals functional, with spin. DFT starts from a learned potential's guess (PET-MAD or PET-OMat) where that lies near the starting structure, and from the starting structure too where the guess goes far. A few collinear magnetic orders are tried wherever a moment survives, and the relaxation keeps the starting symmetry unless such an order lowers it. All this is at 0 K, for perfectly ordered crystals, without zero-point energy, spin–orbit coupling or a Hubbard U. VASP gives the energies, forces and stresses, and our own optimiser moves the atoms and the cell, with the stress corrected for the finite cutoff."}, "structure": {"cell": {"a": 5.956}, "sites": [["Zn", "4a", 0, 0, 0], ["S", "8c", 0.3986, 0.3986, 0.3986]], "relaxed_in": "rev-vdW-DF2", "starting_structure": "a calculated one from the Materials Project", "before_relaxation": {"space_group": "Pa-3", "cell": {"a": 5.945}, "sites": [["Zn", "4a", 0, 0, 0], ["S", "8c", 0.3998, 0.3998, 0.3998]]}}, "values": {"volume_Å3_per_atom": 17.61, "density_g_per_cm3": 4.07, "formation_energy_eV_per_atom": -0.463, "band_gap_eV": 1.36, "least_direct_gap_eV": 1.64, "magnetic_order": "none"}, "notes_on_the_results": {"notes": ["Relaxed ZnS₂: space group Pa-3, 12 atoms in the primitive cell, 17.61 Å³ per atom, 4.07 g/cm³", "Neighbours: Zn has 6 S at 2.52 Å [ZnS₆ octahedron, angles 87 to 93°]. S has 1 S at 2.09 Å and 3 Zn at 2.52 Å.", "Formation energy: −0.463 eV per atom, from hcp Zn (space group P6_3/mmc) and orthorhombic S₈ (space group Fddd).", "Magnetism: no moments survive from a start with parallel spins.", "Band gap (rev-vdW-DF2): 1.36 eV, indirect, from Γ to a point near k = (0.22, 0.22, 0.22). The least direct gap is 1.64 eV, at Γ. Here k is in the reciprocal axes of the conventional cell."]}, "run_times": {"this_calculation": ["VASP, rev-vdW-DF2 single point, 2 runs (12 atoms): 21 s (3×3×3 k-mesh, spin-polarised, light settings) and 40 s (5×5×5 k-mesh) on 16 vCPUs.", "The learned potential PET-OMat, finite-difference Hessian to precondition DFT's relaxation (12 atoms): 11 s on 4 vCPUs (AMD EPYC).", "VASP, rev-vdW-DF2 relaxation (12 atoms, 3×3×3 k-mesh, 3 steps): 59 s on 16 vCPUs (Intel Xeon).", "VASP, rev-vdW-DF2 single point with band energies (12 atoms, 54 k-points, bands at 41 k-points): 66 s on 16 vCPUs (AMD EPYC).", "Together these used 50 vCPU-minutes."]}}